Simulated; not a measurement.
{"formula": "Li2Ga7", "space_group": "Cm", "property": "spin–orbit splittings at the band edges", "method": {"name": "r²SCAN with spin–orbit coupling", "program": "dft", "known_error": "In our tests on 11 semiconductors with no atom heavier than tellurium, r²SCAN's split-off energies were typically 5% under the measured ones (in Carrier and Wei, arXiv:cond-mat/0403409), while its gaps are usually too narrow, and its spin splittings have had only one test against measurement (Sakano et al., arXiv:1205.3005)."}, "notes": ["The bands, and so the gap, were made self-consistent with spin–orbit coupling, with no atom moved.", "Coordinates of k are in the reciprocal axes of the conventional cell."], "caution": "The crystal's structure or ground state is in some doubt; see the notes after the results.", "values": {"r²SCAN_gap_without_the_coupling_eV": 0.21, "r²SCAN_gap_with_the_coupling_eV": 0.19, "valence_top_at": "Γ", "conduction_bottom_at": "zone-boundary point k = (0.5, 0.5, 0)", "valence_spin_splitting_meV": 0, "valence_spin_splitting_coefficient_α_eV_Å": 0.09, "conduction_spin_splitting_meV": 0, "conduction_spin_splitting_coefficient_α_eV_Å": "under 0.05"}, "structure": {"cell": {"a": 12.177, "b": 8.37, "c": 7.361, "beta": 114.98}, "sites": [["Li", "2a", 0, 0, 0], ["Li", "2a", 0.2366, 0, 0.8625], ["Li", "4b", 0.3096, 0.3, 0.486], ["Ga", "2a", 0.0403, 0, 0.4451], ["Ga", "2a", 0.2089, 0, 0.3044], ["Ga", "2a", 0.4239, 0, 0.5625], ["Ga", "2a", 0.6096, 0, 0.2023], ["Ga", "2a", 0.6333, 0, 0.548], ["Ga", "2a", 0.8239, 0, 0.1822], ["Ga", "4b", 0.0632, 0.2408, 0.6643], ["Ga", "4b", 0.176, 0.2433, 0.0782], ["Ga", "4b", 0.2846, 0.3379, 0.8588], ["Ga", "4b", 0.4541, 0.1582, 0.889]], "relaxed_in": "r²SCAN", "starting_structure": "a calculated one from the Materials Project"}, "ground_state": {"method": "r²SCAN", "program": "dft", "energy_above_hull_meV_per_atom": 0, "magnetic_order": "none"}, "notes_on_the_results": {"notes": ["Without the coupling, neither edge is a threefold level that lies clear of the other bands, so no split-off energy is given.", "Spins at the valence edge: the band's two branches lie within 1 meV of each other. Near Γ they part by 2αk, with a linear coefficient α of 0.09 eV Å along [0 1 0], under 0.05 along [1 0 −1], and next to nothing at right angles to both. The spins mix Rashba's pattern with Dresselhaus's. Their component along any one axis makes up at most 88% of their squared length, with each direction of k weighted by its splitting squared. But the spin–orbit field that splits the branches keeps less to one axis than the spins do, since they follow it more fully along some axes than along others. The field's share, which is the largest α² over the sum of α² along α's three principal axes, is 78%, and counts as the overall share. Rashba's pattern makes up 81% of the spins' squared length, with the same weights.", "Spins at the conduction edge: the band's two branches lie within 1 meV of each other. Near the zone-boundary point k = (0.5, 0.5, 0) they have no splitting that is linear in k, or one with a coefficient under 0.05 eV Å. The fit gives about 0.023, which is too small to be resolved here.", "The remaining notes are on the crystal's structure and ground state.", "The crystal's relaxation moved far from the starting structure.", "In r²SCAN, a gap as narrow as this crystal's is often half the real one, or less."]}, "run_times": {"this_property": ["r²SCAN+SOC single point with band energies (18 atoms, 48 k-points, with a search for the band edges over many further k-points): 1.9 min on 16 vCPUs (Intel Xeon)."]}}